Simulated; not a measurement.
{"step": "O–H → H on another O, sought towards the channel's middle, in a cell of charge +1", "site": "one of the stack's own O atoms", "place": "3.1 Å into the amorphous Al₂O₃ from interface 1, ZnO(11-20) under amorphous Al₂O₃", "stack": "amorphous Al₂O₃ on ZnO(11-20)", "series": ["a proton's hop in amorphous Al₂O₃, towards the channel's middle, in a stack of amorphous Al₂O₃ on ZnO(11-20), by its depth at interface 1, ZnO(11-20) under amorphous Al₂O₃"], "model": "The clean cell has 253 atoms and is 11.2 × 10.4 Å in the plane. It repeats 13 Å of ZnO and 12 Å of amorphous Al₂O₃, with no vacuum. The periodic stack has 13 Å of ZnO(11-20), at its own lattice, and 12 Å of amorphous Al₂O₃, with two abrupt interfaces and no hydrogen. The glass was melted and quenched between the crystal's faces, with springs to keep the crystal whole, on the learned potential NEP89, and then annealed on the learned potential PET-MAD, while a restraint kept the layers from polarising along the normal. This one was chosen from 8 that r²SCAN relaxed, by their energies, gaps, built-in fields and odd coordinations. r²SCAN aged it by keeping whichever of 210 local disturbances lowered it without ordering the glass further, and relaxed its atoms and its period. One that lowered it by 0.3 eV, at rough settings, wasn't kept. It is one model of many possible local structures. The disorder of so small a cell leaves a built-in field of about 0.7 V/nm in the film, in HSE06, which shifts its levels with depth.", "method": "Plane-wave PAW DFT in our DFT code, with waves that fade out about a cutoff of 510 eV and end at 561, the one k-point (¼, ¼, ¼) and 0.01 eV of Gaussian smearing. A model of springs sketched routes for this step, with its possible partners and the sides from which they meet. A learned potential followed those, and proposed 3 routes. The meta-GGA r²SCAN took a single point at each one's top, and relaxed the ends of each, with all atoms free in a fixed lattice. It ran a climbing-image nudged elastic band of five inner images on 2 of them, and the one with about the lowest top is given, with a preference for the named bonds and for low ends. The screened hybrid HSE06 then relaxed that route's ends and band again. The values in the double range-separated hybrid HISS are single points on HSE06's structures. A charge's periodic images are removed by this study's own solution of Komsa and Pasquarello's model for layered dielectrics. A band edge is the bulk's in the same functional, lined up by the potential in its layer. Every functional's start, top and end were solved with a search for lower electronic states. This is one step at one site of one model, and another mechanism can be lower. The energies have no vibrations, tunnelling or temperature.", "known_errors": "Against 10 measured activation energies of H₂'s reaction with dangling bonds and of the H's loss, with zero-point terms, HSE06 was 0.35 eV off on average (16% of their size). That missed our marks, but beat predicting no change between like cases. The others' mean misses were: HISS 0.36 eV (17%), r²SCAN 0.39 eV (18%). At the Si and Ge of a channel, its barriers counted from H₂ in the gas were on average 0.33 eV too low (21%), and its energies to free an H atom 0.48 eV too high (18%). Some of the measured barriers count from H₂ dissolved in the oxide, which could move that first error by 0.1 eV (6%) either way. Those are all in Si, SiGe, SiC or SiO₂, and no other material's, passivant's or step's energy was checked. In 162 cases drawn at random, a wider search from another seed found a top over 0.1 eV lower in r²SCAN for 11, by up to 1.05 eV (65% of its barrier). In 124 cases, VASP's r²SCAN barrier on the same structures differed by 0.01 eV on average (0.9%).", "notes": ["The two paths differ in whether Al176–O224 changes, so some of the functionals' spread may come from that."], "conventions": "The reaction energy is the end's less the start's. Each is this route's own local minimum, with the reactants or the products side by side, and their lowest form can lie well under it. Atoms keep their numbers in the clean stack, but for added ones and the site's own H, which follow those, and z runs across the layers. Each near atom is given in one periodic image, so a bond may cross the cell's edge. An IAO charge is an atom's charge in our DFT code's intrinsic atomic orbitals. This thin cell's gap is wider than the bulk's, so it can hold a carrier on atoms that it would leave in a thick layer.", "bonds_in_HSE06": {"broken": ["O207–H254"], "formed": ["Al142–O207", "Al176–O207", "Al176–O224", "O241–H254"]}, "barrier_eV": {"HSE06": 1.15, "HISS": 1.48, "r²SCAN": 1.11}, "reverse_barrier_eV": {"HSE06": 0.76, "HISS": 0.86, "r²SCAN": 0.74}, "reaction_energy_eV": {"HSE06": 0.38, "HISS": 0.61, "r²SCAN": 0.37}, "agreement_of_the_functionals": {"spread_of_the_barrier": "0.37 eV, or 32% of HSE06's barrier", "all_give_the_reaction_energy_one_sign": true}, "paths": {"HSE06": {"distance_along_it_angstrom": [0.0, 0.9, 1.99, 2.85, 3.74, 4.83, 5.71], "uncorrected_energy_eV": [0.0, 0.16, 0.45, 1.14, 0.72, 0.43, 0.37], "lengths_angstrom": {"Al142–O207": [2.34, 2.22, 2.07, 1.95, 1.91, 2.0, 1.92], "Al176–O207": [2.9, 2.88, 2.75, 2.58, 2.61, 2.06, 2.0], "Al176–O224": [3.28, 3.36, 3.41, 3.39, 3.2, 2.75, 2.22], "O207–H254": [0.99, 0.98, 0.98, 1.36, 2.27, 2.54, 2.78], "O241–H254": [3.03, 2.6, 1.98, 1.17, 0.98, 0.98, 0.97]}}, "r²SCAN": {"distance_along_it_angstrom": [0.0, 1.32, 2.77, 3.63, 4.61, 5.4, 6.34], "uncorrected_energy_eV": [0.0, 0.16, 0.44, 1.09, 0.67, 0.49, 0.35], "lengths_angstrom": {"Al142–O207": [2.35, 2.25, 2.07, 1.96, 1.91, 1.98, 1.98], "Al176–O207": [2.93, 2.79, 2.79, 2.62, 2.62, 2.15, 2.0], "O207–H254": [0.99, 0.99, 0.98, 1.38, 2.36, 2.5, 2.7], "O241–H254": [3.05, 2.86, 1.99, 1.17, 0.99, 0.98, 0.98]}}}, "hydrogen's_vibrations_in_r²SCAN": {"moving_atoms_with_all_others_held": ["H254"], "harmonic_modes_per_cm": {"start": [809, 1222, 2972], "top": ["775i", 1287, 1701], "end": [825, 905, 3428]}, "zero_point_energy_to_add_eV": {"barrier": {"H": -0.125, "D": -0.088}, "reverse_barrier": {"H": -0.134, "D": -0.095}, "reaction_energy": {"H": 0.01, "D": 0.007}}}, "rates": {"about": "Estimates as (kT/h) exp(−barrier/kT), with any zero-point term above, and with no entropy or tunnelling. They are for atoms that already lie as at that end, so the supply of a reactant isn't in them. A barrier under 0.15 eV has none, nor has a path with no top between its ends, or an end that is held or that lies over a dip. The isotope ratio is from the harmonic partition functions of the modes above. An error of 0.1 eV is a factor of 18 at 125 °C, and of 6 at 400 °C.", "forward at 125 °C": {"log10_per_second": {"HSE06": -0.1, "HISS": -4.2, "r²SCAN": 0.5}, "spread_in_decades": 4.7, "rate_over_that_with_D_for_every_moving_H": 3.1}, "forward at 400 °C": {"log10_per_second": {"HSE06": 5.5, "HISS": 3.0, "r²SCAN": 5.8}, "spread_in_decades": 2.8, "rate_over_that_with_D_for_every_moving_H": 2.1}, "reverse at 125 °C": {"log10_per_second": {"HSE06": 5.0, "HISS": 3.7, "r²SCAN": 5.2}, "spread_in_decades": 1.5, "rate_over_that_with_D_for_every_moving_H": 3.5}, "reverse at 400 °C": {"log10_per_second": {"HSE06": 8.5, "HISS": 7.7, "r²SCAN": 8.6}, "spread_in_decades": 0.9, "rate_over_that_with_D_for_every_moving_H": 2.3}}, "electrons_in_HSE06": {"gap of ZnO, eV": 2.52, "start": {"iao_charges": {"H254": 0.39, "O207": -0.79, "O241": -1.01}}, "top": {"iao_charges": {"H254": 0.37, "O207": -0.83, "O241": -0.88}}, "end": {"iao_charges": {"H254": 0.4, "O207": -0.88, "O241": -0.81}}}, "ends_in_HSE06": {"start": [{"atom": "H254", "bonds_angstrom": {"O207": 0.99}}, {"atom": "O207", "bonds_angstrom": {"H254": 0.99, "Al170": 1.769, "Al175": 1.897}, "bond_angles_degrees": [97.7, 111.6, 136.5]}, {"atom": "O241", "bonds_angstrom": {"Al176": 1.755, "Al150": 1.775, "Zn59": 1.988}, "bond_angles_degrees": [108.6, 110.3, 134.1]}], "end": [{"atom": "H254", "bonds_angstrom": {"O241": 0.975}}, {"atom": "O207", "bonds_angstrom": {"Al170": 1.782, "Al175": 1.9, "Al142": 1.924, "Al176": 2.0}, "bond_angles_degrees": [84.0, 94.6, 96.7, 104.4, 128.7, 156.5]}, {"atom": "O241", "bonds_angstrom": {"H254": 0.975, "Al150": 1.881, "Al176": 1.965, "Zn59": 2.159}, "bond_angles_degrees": [93.2, 105.7, 106.0, 109.1, 117.9, 120.8]}]}, "near_atoms_in_HSE06_angstrom": {"start": {"H254": [-1.28, -0.1, 1.13], "O241": [0.29, -0.62, -1.4], "O207": [-1.05, 0.82, 1.42], "Al176": [-1.26, 0.2, -1.4], "Al142": [0.0, -0.98, 2.49], "O224": [-1.0, -1.73, 1.25], "O212": [1.52, 1.8, 0.17], "Al170": [0.43, 1.77, 1.61], "Al150": [0.8, -2.32, -1.23], "O240": [-0.91, 1.94, -1.34], "O200": [1.28, 0.25, 2.18], "O218": [-2.64, 0.54, -0.37], "Al175": [-2.08, 2.13, 0.51], "Zn59": [1.55, 0.29, -2.65], "Al145": [2.8, 0.87, 1.23], "O206": [2.1, -2.67, -0.19], "O180": [-0.51, 3.21, 0.91], "O236": [3.5, -0.34, 0.13], "O238": [-2.15, -0.46, -2.79], "O128": [-0.72, -3.19, -1.44], "Al177": [-2.34, -2.8, 1.04], "O223": [-1.05, -0.76, 3.98], "O244": [-3.08, 2.23, 2.01], "O250": [1.57, -2.94, -2.77], "O104": [0.63, -0.3, -4.31]}, "top, those over 0.1 Å from the start": {"H254": [0.0, 0.0, 0.0], "O241": [0.19, -0.52, -1.03], "O207": [-0.66, 0.56, 1.05], "Al176": [-1.41, 0.23, -1.4], "Al142": [-0.04, -0.88, 2.21], "O224": [-0.67, -2.1, 0.95], "O212": [1.61, 1.88, 0.19], "Al150": [0.5, -2.34, -0.71], "O200": [1.41, 0.34, 2.28], "Al175": [-1.99, 2.03, 0.53], "Al145": [2.9, 0.91, 1.29], "O206": [2.04, -2.61, -0.02], "O128": [-0.84, -3.23, -1.46], "Al177": [-2.28, -2.89, 0.96], "O223": [-1.13, -0.76, 3.7], "O244": [-2.87, 2.05, 2.12], "O250": [1.45, -2.89, -2.55], "O104": [0.59, -0.33, -4.17]}, "end, those over 0.1 Å from the start": {"H254": [1.17, -0.3, -0.51], "O241": [0.57, -0.66, -1.18], "O207": [-0.84, 0.72, 1.12], "Al176": [-1.23, -0.04, -0.68], "Al142": [-0.21, -0.77, 2.15], "O224": [-1.02, -1.69, 0.8], "Al150": [0.88, -2.52, -1.22], "O240": [-0.89, 1.79, -1.22], "O200": [1.3, 0.35, 2.21], "O218": [-2.83, 0.59, -0.27], "Zn59": [1.65, 0.26, -2.81], "O206": [2.17, -2.76, -0.16], "O180": [-0.55, 3.27, 0.99], "O236": [3.38, -0.31, 0.1], "O238": [-1.93, -0.58, -2.4], "O128": [-0.64, -3.32, -1.48], "O223": [-1.18, -0.69, 3.73], "O244": [-2.97, 2.11, 2.16], "O104": [0.64, -0.41, -4.29]}}, "other_routes_in_r²SCAN": ["Its top lies 0.96 eV under the given one's, and in it O224–H254 also forms and O218–H254 doesn't change as named."], "in_a_second_code_eV": {"about": "r²SCAN single points on the same structures, over the start and uncorrected.", "VASP 6.6.1": {"top": 1.04, "end": 0.3}, "our DFT code": {"top": 1.09, "end": 0.35}}, "run_times": ["r²SCAN relaxation in our DFT code (253 atoms): 73 s on 16 vCPUs (AMD EPYC).", "r²SCAN single point with a search for lower states in our DFT code, 4 runs (253 to 254 atoms): 106 to 479 s each on 16 vCPUs (AMD EPYC, AMD EPYC 9755, Intel Xeon).", "searches for saddles and their ends with a learned potential, and not DFT (254 atoms): 35 s on one shared H100.", "r²SCAN single point in our DFT code, 3 runs (254 atoms): 41 to 63 s each on 16 vCPUs (AMD EPYC).", "r²SCAN relaxation of a reaction's end in our DFT code, 6 runs (254 atoms): 68 to 351 s each on 16 vCPUs (AMD EPYC, AMD EPYC 9755, AMD EPYC 9R45, Intel Xeon, Intel Xeon 6975P-C).", "r²SCAN elastic band in our DFT code, 2 runs (254 atoms): 989 to 1,057 s each on 16 vCPUs (Intel Xeon 6975P-C).", "HSE06 relaxation in our DFT code (253 atoms): 286 s on 16 vCPUs (AMD EPYC).", "HSE06 single point with a search for lower states in our DFT code (253 atoms): 45 s on one H200.", "HSE06 relaxation of a reaction's end in our DFT code, 2 runs (254 atoms): 298 to 613 s each on 16 vCPUs (AMD EPYC, Intel Xeon 6975P-C).", "HSE06 elastic band in our DFT code (254 atoms): 1,556 s on 32 vCPUs (AMD EPYC).", "HSE06 single point with a search for lower states in our DFT code, 3 runs (254 atoms): 577 to 1,421 s each on 32 vCPUs (AMD EPYC, AMD EPYC 9755, Intel Xeon).", "HISS single point with a search for lower states in our DFT code, 3 runs (254 atoms): 830 to 1,669 s each on 32 vCPUs (AMD EPYC 9755, Intel Xeon).", "HISS single point with a search for lower states in our DFT code (253 atoms): 56 s on one H200.", "r²SCAN displacements of hydrogen in our DFT code, 3 runs (254 atoms): 260 to 315 s each on 16 vCPUs (AMD EPYC 9755, Intel Xeon 6975P-C)."]}